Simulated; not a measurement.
{"formula": "Rb3PuV2O8", "space_group": "P-3m1", "property": "band gap", "method": {"name": "HSE06, without phonons or spin–orbit coupling", "program": "dft", "known_error": "We have no test on such magnets, and in our tests on four magnetic dioxides of actinides HSE06 missed the measured gap by 0.3 eV on average."}, "notes": ["The least direct gap is taken within one spin.", "HSE06 with spin–orbit coupling isn't set up here for magnets.", "Spin–orbit coupling, which is left out, splits a partly filled f shell, and may change this gap markedly.", "The remaining notes are on the crystal's structure and ground state.", "A partly filled 5f shell has several states in r²SCAN, and a calculation can end in one that is up to 0.1 eV per atom above the lowest, with another gap and another ranking of the magnetic orders.", "r²SCAN puts the filled 5f levels of plutonium too high and the empty ones too low, so the real gap may be much wider than r²SCAN's, as it was by 1.5 to 2 eV in our tests of three dioxides.", "The ground state's two gaps alone don't show whether spin–orbit coupling has inverted the bands.", "r²SCAN can choose the wrong magnetic order, or give one to a crystal that really has none."], "caution": "Some of these results are doubtful; see the notes after them.", "structure": {"cell": {"a": 6.054, "c": 7.922}, "sites": [["Rb", "1a", 0, 0, 0], ["Rb", "2d", "1/3", "2/3", 0.3033], ["Pu", "1b", 0, 0, 0.5], ["V", "2d", "1/3", "2/3", 0.7524], ["O", "2d", "1/3", "2/3", 0.9604], ["O", "6i", 0.1772, 0.8228, 0.6768]], "relaxed_in": "r²SCAN", "starting_structure": "a calculated one from the Alexandria database"}, "values": {"band_gap_eV": 2.37, "gap_type": "indirect", "valence_top_at": "M", "conduction_bottom_at": "Γ", "least_direct_gap_eV": 2.48, "least_direct_gap_at": "Γ", "band_gap_with_spin_orbit_eV": null}, "ground_state": {"method": "r²SCAN", "program": "dft", "energy_above_hull_meV_per_atom": 7, "band_gap_eV": 0.84, "band_gap_with_spin_orbit_eV": 0.51, "magnetic_order": "ferromagnetic", "kind_of_order_is_decided_in_this_method": false}, "notes_on_the_results": {"notes": ["Both edges belong to the majority spin.", "HSE06's state is the lower of two that were found with the d or f orbitals filled differently, by 2 meV per atom.", "The remaining notes are on the crystal's structure and ground state.", "The ground state's moments on plutonium are the spins alone, without the orbital moments that spin–orbit coupling brings. The real moments on plutonium, and their order, may be quite different, or they may vanish.", "The magnetic order is undecided, since an order that lay near or below parallel spins in rougher runs has no final run on this structure.", "A distortion to a lower symmetry strains the crystal by up to 0.3% and shifts atoms by up to 0.01 Å, which is averaged out in the structure that is given."]}, "run_times": {"this_property": ["HSE06 single point with band energies, 2 runs (14 atoms, 36 k-points, bands at 3 k-points, spin-polarised): 2.2 to 8.2 min each on 16 vCPUs.", "PBEsol+U single point, 2 runs (14 atoms, 16 k-points, spin-polarised): 12 to 25 s each on 4 vCPUs (Intel Xeon).", "PBEsol+U search for the lowest filling of the orbitals (14 atoms, 16 k-points, spin-polarised, light settings): 2.3 min on 4 vCPUs (Intel Xeon).", "Together these used 3.0 vCPU-hours."]}}